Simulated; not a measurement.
{"formula": "SrY2GeN4", "space_group": "Cmcm", "property": "Seebeck coefficient against doping and temperature", "of": {"carriers": "electrons"}, "method": {"name": "Boltzmann equation at a constant relaxation time, on HSE06's bands with spin–orbit coupling, as our own script fitted them to its levels and r²SCAN's", "program": "The DFT code and BoltzTraP2 26.3.1", "known_error": "In our only tests with gaps over 1 eV in r²SCAN, on three oxides and TiCoSb, whose gaps reach 2.2 eV, it fell short of all 14 measured coefficients, typically by a third. Our checks add no k-points between the lines that a note describes, so a value can occasionally be off by several times what they show, above all where many bands cross near an edge, as in a supercell."}, "notes": ["Each mass is that of one parabolic band with as many electrons and the same conductivity or Seebeck coefficient.", "The values without an axis are for grains of all orientations side by side.", "While one sign of carrier conducts, the coefficient depends on how the relaxation time changes with energy, and not on its length. The second set of values has scattering in proportion to the density of states, which in doped crystals missed measurements by more, nearly always falling short, and sometimes had the wrong sign.", "Doping only moves the Fermi level in the static crystal's bands, which is crude at 10²¹ per cm³. Phonon drag and polarons are left out, and whether the crystal can be so doped or so heated isn't calculated.", "The remaining notes are on the crystal's structure and ground state.", "The gap in r²SCAN is typically 20 to 30% too narrow, by our tests."], "caution": "Some of these results are doubtful; see the notes after them.", "structure": {"cell": {"a": 3.396, "b": 11.894, "c": 11.767}, "sites": [["Sr", "4c", 0, 0.095, 0.25], ["Y", "8f", 0, 0.3698, 0.0391], ["Ge", "4c", 0, 0.8237, 0.25], ["N", "4a", 0, 0, 0], ["N", "4c", 0, 0.4149, 0.25], ["N", "8f", 0, 0.2606, 0.621]], "relaxed_in": "r²SCAN", "starting_structure": "a calculated one from the Alexandria database"}, "values": {"net_doping_per_cm3": [1e+18, 1e+19, 1e+20, 1e+21], "seebeck_coefficient_microvolt_per_K": {"300 K": [-403, -212, -70, null], "600 K": [-497, -301, -130, null], "900 K": [-556, -360, -179, null]}, "seebeck_coefficient_with_scattering_by_density_of_states_microvolt_per_K": {"300 K": [-357, -170, -42, null], "600 K": [-444, -249, -83, null], "900 K": [-495, -298, -118, null]}, "seebeck_coefficient_by_axis_microvolt_per_K": {"a": {"300 K": [-405, -214, -73, null], "600 K": [-501, -306, -135, null], "900 K": [-564, -368, -187, null]}, "b": {"300 K": [-400, -210, -66, null], "600 K": [-489, -293, -119, null], "900 K": [-540, -343, -159, null]}, "c": {"300 K": [-400, -210, -68, null], "600 K": [-491, -295, -122, null], "900 K": [-545, -349, -166, null]}}, "conductivity_over_relaxation_time_1e18_per_ohm_m_s": {"300 K": [0.068, 0.67, 6.4, null], "600 K": [0.065, 0.65, 6.2, null], "900 K": [0.063, 0.62, 6.0, null]}, "conductivity_over_relaxation_time_by_axis_1e18_per_ohm_m_s": {"a": {"300 K": [0.13, 1.3, 12, null], "600 K": [0.12, 1.2, 12, null], "900 K": [0.12, 1.2, 12, null]}, "b": {"300 K": [0.051, 0.51, 4.6, null], "600 K": [0.048, 0.47, 4.3, null], "900 K": [0.043, 0.43, 3.9, null]}, "c": {"300 K": [0.027, 0.27, 2.4, null], "600 K": [0.025, 0.25, 2.3, null], "900 K": [0.023, 0.23, 2.1, null]}}, "fermi_level_above_the_conduction_band_bottom_eV": {"300 K": [-0.06, 0.01, 0.15, null], "600 K": [-0.17, -0.04, 0.13, null], "900 K": [-0.3, -0.12, 0.1, null]}, "conductivity_mass_in_electron_masses": {"300 K": [0.42, 0.42, 0.44, null], "600 K": [0.43, 0.43, 0.45, null], "900 K": [0.45, 0.45, 0.47, null]}, "seebeck_mass_in_electron_masses": {"300 K": [0.49, 0.5, 0.52, null], "600 K": [0.51, 0.51, 0.54, null], "900 K": [0.54, 0.54, 0.57, null]}, "highest_power_factor_over_relaxation_time_1e10_W_per_m_K2_s": {"300 K": 3.8, "600 K": 12, "900 K": 24}, "doping_at_that_power_factor_per_cm3": {"300 K": 8e+20, "600 K": 7e+20, "900 K": 6e+20}, "seebeck_coefficient_at_that_power_factor_microvolt_per_K": {"300 K": -31, "600 K": -58, "900 K": -86}, "with_a_coefficient_of_at_least_100_microvolt_per_K": {"highest_power_factor_over_relaxation_time_1e10_W_per_m_K2_s": {"300 K": 3.6, "600 K": 11, "900 K": 23}, "doping_at_that_power_factor_per_cm3": {"300 K": 3e+19, "600 K": 1e+20, "900 K": 4e+20}, "seebeck_coefficient_at_that_power_factor_microvolt_per_K": {"300 K": -130, "600 K": -119, "900 K": -101}}, "gap_of_these_bands_eV": 2.11}, "ground_state": {"method": "r²SCAN", "program": "dft", "energy_above_hull_meV_per_atom": 68, "magnetic_order": "none"}, "notes_on_the_results": {"notes": ["The bands are r²SCAN's, corrected by a fit to HSE06's own levels at 39 k-points. Near the edges the fit misses a point that is left out of it by about 6 meV, on average.", "The bands have a gap of 2.11 eV, against a gap of 1.45 eV in r²SCAN with spin–orbit coupling.", "Within 0.3 eV of their bottom, the conduction bands have minima at the zone-boundary point k = (0, 1, 0) (one valley). Here k is in the reciprocal axes of the conventional cell. Valleys with a barrier of under 15 meV between them count as one. Where two bands cross, the interpolation can make the crossing look like a valley.", "The sums count the calculated bands' states within 1.2 eV of the band edges, with BoltzTraP2's limit on the Fermi function's argument (fd._FD_XMAX) set to 60. For the second set, our script finds the mean squared velocity at each energy in bins of 0.005 meV, on up to eight randomly shifted k-meshes.", "BoltzTraP2 interpolated the bands from 657 k-points that symmetry leaves distinct, and misses further points near the edges by about 1 meV. The crystal's lattice planes lie up to 11.8 Å apart, so each k-point near a band edge was put on a line of 16 across the zone, at right angles to those planes. As a check, the sums were repeated with lines of half as many, and with a Fourier series that is smoother from one line to the next, each time with other random shifts. That changes the given tables of Seebeck coefficients and conductivities by 1% or less, with a coefficient's size taken as at least 86 μV/K and at most 500.", "A null Seebeck coefficient at one doping is where the Fermi level would lie over 0.5 eV beyond the gap, which wasn't calculated.", "The highest power factor is sought among the dopings of 10¹⁷ to 10²¹ per cm³ that give the coefficient the carriers' own sign, and leave the Fermi level within 0.5 eV of the gap. At 300, 600 and 900 K its coefficient is under 100 μV/K in size, so the carriers' own conduction of heat would leave a poor thermoelectric."]}, "run_times": {"this_property": ["r²SCAN+SOC single point with band energies, 6 runs (16 atoms, 48 k-points): from 9 s (bands at 4 k-points) to 44 s (bands at 75 k-points) on 16 vCPUs (Intel Xeon), summing to 2.6 min.", "Gaussian-process model of a hybrid's correction to the bands, 3 runs: 1 to 2 s each on 4 vCPUs (AMD EPYC), summing to 5 s.", "HSE06+SOC single point with band energies, 2 runs (16 atoms, 20 k-points, light settings): 95 s (bands at 12 k-points) and 2.1 min (bands at 18 k-points) on 16 vCPUs (Intel Xeon).", "r²SCAN+SOC single point with band energies, 5 runs (16 atoms, 48 k-points, bands at 100 k-points): 29 s to 1.8 min each on 16 vCPUs (Intel Xeon), summing to 6.0 min.", "BoltzTraP2, band interpolation and Boltzmann transport, 3 runs (16 atoms, 13 bands): from 12 s (353 irreducible k-points) to 21 s (657 irreducible k-points) on 4 vCPUs (AMD EPYC), summing to 51 s.", "BoltzTraP2, band interpolation and search for valleys (16 atoms, 13 bands, 163 irreducible k-points): 3 s on 4 vCPUs (AMD EPYC).", "Together these used 3.4 vCPU-hours."]}}